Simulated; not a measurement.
{"formula": "MnAuF6", "space_group": "C2/c", "property": "Bader charges", "method": {"name": "r²SCAN+U (U = 1.7 eV on Mn), with Bader's analysis of the density", "program": "our DFT code", "known_error": "In our tests on over 100 crystals, our DFT code's and VASP's mean charges of an element differed by 0.01 e in the median, and by about 0.3 e at most, in perchlorates, where our DFT code's match a calculation with all the electrons."}, "notes": ["A Bader charge is not an oxidation state: in a salt it's usually smaller, and in an alloy it also counts how the atoms share the space.", "Our own script averages the atoms' charges, and gives any maximum of the density on a bond between two like atoms of a non-metal or metalloid to those atoms.", "The values leave out spin–orbit coupling.", "The remaining notes are on the crystal's structure and ground state.", "r²SCAN+U can choose the wrong magnetic order, or give one to a crystal that really has none."], "caution": "The crystal's structure or ground state is in some doubt; see the notes after the results.", "structure": {"cell": {"a": 4.946, "b": 8.89, "c": 9.842, "beta": 94.26}, "sites": [["Mn", "4e", 0, 0.3713, 0.25], ["Au", "4a", 0, 0, 0], ["F", "8f", 0.168, 0.2365, 0.3559], ["F", "8f", 0.1686, 0.4757, 0.8585], ["F", "8f", 0.2137, 0.1249, 0.861]], "relaxed_in": "r²SCAN+U (U = 1.7 eV on Mn)", "starting_structure": "a calculated one from the Alexandria database"}, "values": {"mean_charges_e": {"Mn": 2.24, "Au": 1.36, "F": -0.6}, "mean_basin_volumes_Å3": {"Mn": 6.4, "Au": 18.4, "F": 13.8}}, "ground_state": {"method": "r²SCAN+U", "program": "our DFT code", "energy_above_hull_meV_per_atom": 40, "magnetic_order": "antiferromagnetic"}, "notes_on_the_results": {"notes": ["The remaining notes are on the crystal's structure and ground state.", "The crystal's relaxation began in space group P-31c with 16 atoms in the primitive cell, and didn't keep that symmetry.", "Against the structure on which the magnetic orders were first compared, the lowest one's relaxation strains the crystal by up to 5.2% and shifts atoms by up to 0.46 Å.", "The crystal has moments on Au, which has no U, and in our tests on such compounds the gap in r²SCAN+U was typically a third of HSE06's."]}, "run_times": {"this_property": ["Our DFT code, r²SCAN+U single point with Bader charges (32 atoms, 300 k-points, spin-polarised): 1.8 min on 16 vCPUs (AMD EPYC)."]}}